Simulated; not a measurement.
{"formula": "LaYPdGa", "space_group": "Amm2", "property": "Bader charges", "method": {"name": "r²SCAN, with Bader's analysis of the density", "program": "our DFT code", "known_error": "In our tests on over 100 crystals, our DFT code's and VASP's mean charges of an element differed by 0.01 e in the median, and by about 0.3 e at most, in perchlorates, where our DFT code's match a calculation with all the electrons."}, "notes": ["A Bader charge is not an oxidation state: in a salt it's usually smaller, and in an alloy it also counts how the atoms share the space.", "Our own script averages the atoms' charges, and gives any maximum of the density on a bond between two like atoms of a non-metal or metalloid to those atoms.", "Electrons between the atoms, as in an electride, count as an atom's unless the density has a maximum there."], "structure": {"cell": {"a": 4.499, "b": 4.365, "c": 10.244}, "sites": [["La", "2a", 0, 0, 0], ["Y", "2b", 0.5, 0, 0.2842], ["Pd", "2a", 0, 0, 0.7224], ["Ga", "2b", 0.5, 0, 0.583]], "relaxed_in": "r²SCAN", "starting_structure": "a calculated one from the Alexandria database"}, "values": {"mean_charges_e": {"La": 1.28, "Y": 1.56, "Pd": -1.62, "Ga": -1.22}, "mean_basin_volumes_Å3": {"La": 24.7, "Y": 18.5, "Pd": 29.9, "Ga": 27.5}}, "ground_state": {"method": "r²SCAN", "program": "our DFT code", "energy_above_hull_meV_per_atom": 66, "magnetic_order": "none"}, "run_times": {"this_property": ["Our DFT code, r²SCAN single point with Bader charges (4 atoms, 2,160 k-points): 46 s on 4 vCPUs (AMD EPYC)."]}}